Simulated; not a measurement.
{"formula": "AsS", "space_group": "C2/m", "property": "spin–orbit splittings at the band edges", "method": {"name": "r²SCAN with spin–orbit coupling", "program": "dft", "known_error": "In our tests on 11 semiconductors with no atom heavier than tellurium, r²SCAN's split-off energies were typically 5% under the measured ones (in Carrier and Wei, arXiv:cond-mat/0403409), while its gaps are usually too narrow, and its spin splittings have had only one test against measurement (Sakano et al., arXiv:1205.3005)."}, "notes": ["The bands, and so the gap, were made self-consistent with spin–orbit coupling, with no atom moved.", "The crystal has an inversion, which with time reversal keeps every level twofold, so no band's spins are split.", "Coordinates of k are in the reciprocal axes of the conventional cell."], "caution": "The crystal's structure or ground state is in some doubt; see the notes after the results.", "structure": {"cell": {"a": 12.888, "b": 3.338, "c": 4.606, "beta": 100.95}, "sites": [["As", "4i", 0.0848, 0, 0.41], ["S", "4i", 0.3467, 0, 0.272]], "relaxed_in": "r²SCAN+rVV10", "starting_structure": "a calculated one from the Alexandria database"}, "values": {"r²SCAN_gap_without_the_coupling_eV": 0.42, "r²SCAN_gap_with_the_coupling_eV": 0.42, "valence_top_at": "near k = (0, 0.06, 0.5)", "conduction_bottom_at": "near k = (0.67, 0, 0.29)", "valence_spin_splitting_meV": 0, "valence_spin_splitting_coefficient_α_eV_Å": 0, "conduction_spin_splitting_meV": 0, "conduction_spin_splitting_coefficient_α_eV_Å": 0}, "measured": ["Measured on As4S4 (α-realgar, P21/c): band gap 2.4 eV.", "Measured on AsS (realgar, P21/c): band gap 2.5 eV."], "ground_state": {"method": "r²SCAN+rVV10", "program": "dft", "energy_above_hull_meV_per_atom": 65, "magnetic_order": "none"}, "notes_on_the_results": {"notes": ["Without the coupling, neither edge is a threefold level that lies clear of the other bands, so no split-off energy is given.", "The remaining notes are on the crystal's structure and ground state.", "The crystal lies 65 meV per atom above another structure of this formula, a measured one (COD 4102905) in space group P2_1/c, made of separate As₄S₄ molecules.", "In r²SCAN+rVV10, a gap as narrow as this crystal's is often half the real one, or less."]}, "run_times": {"this_property": ["r²SCAN single point, 2 runs (4 atoms): 6 s (100 k-points) and 10 s (392 k-points) on 4 vCPUs (AMD EPYC).", "r²SCAN single point with band energies, 3 runs (4 atoms, 240 k-points): from 7 s (bands at 25 k-points) to 12 s (bands at 355 k-points) on 4 vCPUs (AMD EPYC), summing to 28 s.", "r²SCAN+SOC single point with band energies (4 atoms, 162 k-points, with a search for the band edges over many further k-points): 7 s on 16 vCPUs (AMD EPYC).", "Together these used 4.8 vCPU-minutes."]}}